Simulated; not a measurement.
{"material": "amorphous Pr₀.₆Sc₀.₄O₁.₅ on 4H-SiC", "family": "amorphous insulators on GaN and silicon carbide", "design": {"channel": "4H-SiC", "host": "Pr", "guest": "Sc", "share": 0.4, "nitrogen": 0}, "what": "band alignment of amorphous Pr₀.₆Sc₀.₄O₁.₅ on 4H-SiC(0001)", "method": "The line-up is the mean of 10 stacks in r²SCAN, and the insulator's edges are the median of 6 vibrating cells in dielectric-dependent PBE0. All were quenched with the learned potential PET-MAD. The channel's edges are HSE06's, with spin–orbit coupling. The code is our DFT code, but for the channel's lattice and spin–orbit shift and the permittivity, which are VASP's. The interfaces are abrupt, with no interlayer. A stack has a gap if r²SCAN gives it over 0.3 eV at its one k-point. The others are averaged in, and the barriers are unsound if they are the majority. The optical permittivity is from r²SCAN in VASP.", "check_against_measurements": {"summary": "Barriers for holes were compared with 18 photoemission values from three groups, mostly of simple oxides on GaN. A change of insulator within one group's values was 0.63 eV off, against 1.03 eV for predicting no change, but among the metal oxides alone it was hardly better than predicting no change. Barriers for electrons failed the same check (1.6 eV off, no better than no change), and oxynitrides, the interface's own dipole and the other properties are unchecked.", "properties": {"barrier for holes": {"bar": "missed, with an error in a change of 0.63 eV, where 0.5 was allowed and predicting no change gives 1.03", "least_change_taken_as_resolved": "0.65 eV"}}, "failed": {"barrier for electrons": "an error in a change of 1.63 eV, against a bar of 0.50 and 1.60 for predicting no change"}}, "known_limit": "Against 12 measured cases on GaN and SiC, ten of this method's conduction edges were within about 0.8 eV, as often high as low. MgO's was about 3 eV too low, and that of an oxide of Al and Ti 1.5 eV too high. So a change in the barrier for electrons between insulators was no better than predicting none. Where our DFT code holds a lanthanide's 4f shell in the core, it uses pslibrary's PAW files with an added f projector. That projector was set by agreement with VASP, so a repeat in VASP isn't wholly independent.", "caveats": ["The learned potential treated Pr as La. DFT has Pr with its 4f shell in the core, so the edges leave out any 4f levels.", "By our own rule, a cell is partly crystallised if its cations' strongest Bragg peak is over half a perfect crystal's. Glassy ones have 0.15 to 0.4 of it, and some lie between.", "The hybrid's gaps of these glasses can miss those of real films by about 2 eV either way. Silica's is 9.9 eV against a measured 8.9 (Afanas'ev and Stesmans, 2000), and MgO's barriers on GaN are 2.3 eV for holes and 0.1 for electrons, against a measured 1.2 and 2.8 (Supardan and colleagues, 2019)."], "percent_of_stacks_with_a_gap": 100.0, "channel_gap_ev": 3.137, "values": {"electron_barrier_ev": 0.235, "hole_barrier_ev": 2.016, "insulator_gap_ev": 5.387, "density_g_cm3": 5.393, "optical_permittivity": 4.099}, "standard_errors_of_sampling": {"electron_barrier_ev": 0.108, "hole_barrier_ev": 0.065, "insulator_gap_ev": 0.111, "density_g_cm3": 0.064, "optical_permittivity": 0.045}, "partly_crystallised_but_counted_with_the_rest": {"stacks": "0 of 10", "cells_of_the_glass": "0 of 6"}, "definitions": "The barrier for holes is the channel's valence edge less the insulator's, and that for electrons is the insulator's conduction edge less the channel's. By our own rule, the glass's valence edge passes over one filled level for every 20 anions, which in oxides usually puts it 0.2 to 0.7 eV under the highest, and with nitrogen can put it further. Its conduction edge passes over up to as many empty levels that are spread over fewer than ten atoms.", "run_times": ["r²SCAN and HSE06 on the channel's crystal in our DFT code (8 atoms): 8 s on 16 vCPUs (Intel Xeon).", "melt, quench and vibrations of the glass with PET-MAD, 6 runs (100 atoms): 1,997 to 2,659 s each on 4 vCPUs (AMD EPYC).", "r²SCAN relaxation of the glass in our DFT code, 6 runs (100 atoms): 139 to 370 s each on 16 vCPUs (AMD EPYC, Intel Xeon).", "levels of the glass in our DFT code, once with HSE06 and twice with dielectric-dependent PBE0, 6 runs (100 atoms): 253 to 613 s each on 16 vCPUs (AMD EPYC, Intel Xeon).", "melt and quench of the insulator on the channel with PET-MAD, 10 runs (275 atoms): 753 to 2,387 s each on 16 vCPUs (AMD EPYC, Intel Xeon).", "r²SCAN relaxation of the stack in our DFT code, 10 runs (371 atoms): 237 to 922 s each on 16 vCPUs (AMD EPYC, Intel Xeon)."]}